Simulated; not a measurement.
{"formula": "Cs2TlYCl6", "space_group": "P2_1/c", "property": "refractive index and optical absorption", "method": {"name": "r²SCAN with spin–orbit coupling, by independent particles, with the shift that would give HSE06's gap without the coupling, and without excitons, local fields or phonons", "program": "dft", "known_error": "In our tests it missed 15 measured gaps of compounds of Tl, Pb or Bi by 0.4 eV on average, mostly too low, and eight refractive indices were 4% too high."}, "notes": ["Each transition is smeared by 0.1 eV, which limits how well an onset is placed.", "In our tests on five halides of Tl or Pb, HSE06's gap with the coupling was 0.4 to 1.0 eV narrower than the measured one.", "The remaining notes are on the crystal's structure and ground state.", "The gap of a halide in r²SCAN+rVV10 is typically 25 to 35% too narrow, by our tests.", "With spin–orbit coupling a gap in r²SCAN+rVV10 is usually too narrow, so it needn't be nearer the real one than the gap without."], "caution": "The crystal's structure or ground state is in some doubt; see the notes after the results.", "values": {"refractive_index_at_long_wavelengths": 1.73, "electronic_permittivity": 3.0, "refractive_index_at_589_nm": 1.77, "refractive_index_at_589_nm_by_polarisation": {"at 10° from a": 1.76, "at 44° from c": 1.77, "along b": 1.77}, "birefringence_at_long_wavelengths": 0.01, "birefringence_at_589_nm": 0.011, "abbe_number": 31, "onset_of_direct_absorption_at_1_per_μm_eV": 4.94, "onset_above_band_gap_eV": 0.04, "onset_of_direct_absorption_at_10_per_μm_eV": 5.14, "direct_absorption_at_589_nm_per_μm": 0, "efficiency_of_an_ideal_solar_cell_0.5_μm_thick_by_direct_absorption_percent": 0.0}, "structure": {"cell": {"a": 7.576, "b": 8.128, "c": 13.454, "beta": 123.47}, "sites": [["Cs", "4e", 0.2284, 0.0654, 0.7521], ["Tl", "2a", 0, 0, 0], ["Y", "2d", 0.5, 0, 0.5], ["Cl", "4e", 0.177, 0.1728, 0.4666], ["Cl", "4e", 0.2921, 0.7229, 0.4645], ["Cl", "4e", 0.3402, 0.0141, 0.2701]], "relaxed_in": "r²SCAN+rVV10", "starting_structure": "a calculated one from the Alexandria database"}, "ground_state": {"method": "r²SCAN+rVV10", "program": "dft", "energy_above_hull_meV_per_atom": 16, "magnetic_order": "none"}, "notes_on_the_results": {"notes": ["Every transition is moved up by 0.61 eV, which without the coupling would make the least direct gap 5.30 eV, as in HSE06. The coupling narrows r²SCAN's least direct gap by 0.37 eV, to 4.33 eV, which the shift makes 4.94 eV. It narrows r²SCAN's band gap by 0.37 eV, and the same change turns the 5.26 eV in HSE06 into 4.89 eV.", "The polarisations' onsets lie close together: their spread, from where one reaches 1 per μm to where all do, is 0.01 eV.", "Up to 12 eV, the mean ε₂, smoothed by 0.1 eV, has peaks of 1.4 at 5.4 eV, 4.5 at 7.0 eV and 3.1 at 9.7 eV.", "Without the coupling, by the same functional and shift, absorption would reach 1 per μm at 5.30 eV, which is 0.04 eV above its band gap of 5.26 eV; the index at 589 nm would be 1.76; the Abbe number would be 32.6; a film's efficiency would be 0.0%.", "The remaining notes are on the crystal's structure and ground state.", "Learned potentials relaxed some other structures of this formula and put them higher, and DFT didn't calculate them, so one may still be lower."]}, "run_times": {"this_property": ["r²SCAN single point (20 atoms, 18 k-points): 22 s on 4 vCPUs (Intel Xeon).", "r²SCAN single point (20 atoms, 60 k-points): 16 s on 16 vCPUs (Intel Xeon).", "r²SCAN single point with band energies, 2 runs (20 atoms, 18 k-points): 12 s (bands at 30 k-points) and 32 s (bands at 48 k-points) on 16 vCPUs (Intel Xeon).", "HSE06 single point with band energies (20 atoms, 8 k-points, bands at 6 k-points): 29 s on 16 vCPUs (Intel Xeon).", "r²SCAN+SOC single point with band energies (20 atoms, 18 k-points, with a search for the band edges over many further k-points): 36 s on 16 vCPUs (Intel Xeon).", "r²SCAN+SOC single point with independent-particle optics (20 atoms, 36 k-points, 288-point k-mesh for the optics, 424 bands): 19 min on 16 vCPUs (Intel Xeon).", "r²SCAN single point with independent-particle optics (20 atoms, 36 k-points, 288-point k-mesh for the optics, 212 bands): 85 s on 16 vCPUs (Intel Xeon).", "r²SCAN single point with independent-particle optics (20 atoms, 24 k-points, 12-point k-mesh for the optics, 212 bands, k·p interpolation between the k-points): 3.1 min on 4 vCPUs (Intel Xeon).", "Together these used 6.3 vCPU-hours."]}}